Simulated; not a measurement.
{"formula": "CoAuSe2", "space_group": "P2_1/m", "property": "relaxed structure and formation energy", "method": {"name": "r²SCAN", "program": "our DFT code", "known_error": "On compounds other than oxides and halides in our tests, it missed measured formation enthalpies by 0.06 eV per atom and volumes by 1.6% on average. Its competing phases and elements may have used any of our builds. Put on one zero, their energies agreed within 0.13 meV per atom in nine of ten, but about one magnetic run in fifty ended in another state."}, "notes": ["A learned potential took the relaxation's first steps, and DFT finished it. No distortion of lower symmetry was looked for, except any that an order of spins or orbitals brings, so the crystal may be unstable against one.", "The values with spin–orbit coupling rest on a further run, with no atom moved. All the others leave it out. In our tests on six compounds, our DFT code and VASP differed by 0.01 eV per atom on average in the coupling's effect on the formation energy.", "The hull is built from a list of measured and predicted phases of these elements, in the same method. Most of those were relaxed by a learned potential and then loosely by DFT, which in a few left the potential's cell as it was.", "In our tests the cohesive energies of 22 transition metals missed by 0.4 eV per atom on average, and a compound carries its elements' errors in proportion.", "A label such as Se1 counts that element's sites, in the structure's order.", "The formation energy is relative to ferromagnetic fcc Co (lower in r²SCAN than its usual form), fcc Au and trigonal Se.", "Our list of phases has no other structure of this formula, so none was compared."], "caution": "Some of these results are doubtful; see the notes after them.", "structure": {"cell": {"a": 6.133, "b": 3.54, "c": 7.55, "beta": 105.71}, "sites": [["Co", "2e", 0.2496, 0.25, 0.0026], ["Au", "2e", 0.7719, 0.25, 0.4989], ["Se", "2e", 0.6409, 0.25, 0.1645], ["Se", "2e", 0.8639, 0.25, 0.8334]], "relaxed_in": "r²SCAN", "before_relaxation": {"source": "a calculated one from the Alexandria database", "space_group": "P2_1/m", "cell": {"a": 6.188, "b": 3.563, "c": 7.614, "beta": 105.82}, "sites": [["Co", "2e", 0.2494, 0.25, 0.0053], ["Au", "2e", 0.7929, 0.25, 0.4977], ["Se", "2e", 0.6423, 0.25, 0.1608], ["Se", "2e", 0.8663, 0.25, 0.8348]]}}, "values": {"formation_energy_eV_per_atom": -0.261, "energy_above_hull_meV_per_atom": 0, "cohesive_energy_eV_per_atom": 3.56, "band_gap_eV": 0.0, "states_at_fermi_level_per_eV_per_atom": 0.05, "unenhanced_sommerfeld_coefficient_mJ_per_K2_per_mol_of_atoms": 0.11, "density_g_per_cm3": 8.71, "volume_Å3_per_atom": 19.72, "magnetic_order": "none", "formation_energy_with_spin_orbit_eV_per_atom": -0.251, "band_gap_with_spin_orbit_eV": 0.0, "states_at_fermi_level_with_spin_orbit_per_eV_per_atom": 0.09, "dimensions_of_bonding": 3, "is_polar": false, "nearest_neighbours_Å": {"Co–Se": 2.36, "Au–Se": 2.43}, "neighbours": {"Co": "6 Se (1 at 2.36, 4 at 2.37 and 1 at 2.38 Å) [CoSe₆ octahedron, angles 83 to 97°]", "Au": "2 Se at 2.43 Å (174° apart)", "Se1": "3 Co (2 at 2.37 and 1 at 2.38 Å) and 1 Au at 2.43 Å", "Se2": "3 Co (1 at 2.36 and 2 at 2.37 Å) and 1 Au at 2.43 Å"}, "shortest_distances_of_other_pairs_Å": {"Au–Au": 3.31, "Co–Co": 3.53}, "lowest_mixture_of_other_formulas": [{"formula": "CoSe2", "space_group": "Pnnm", "share_of_atoms": 0.75, "formation_energy_eV_per_atom": -0.335, "structure_is_from": "the Materials Project"}, {"formula": "Au", "share_of_atoms": 0.25}], "energy_above_that_mixture_meV_per_atom": -10}, "notes_on_the_results": {"notes": ["The states at the Fermi level are averaged over about 0.1 eV. Its bands overlap so little that this average may be what gives it most of them, so they and the Sommerfeld coefficient are only rough.", "Through its 6 Se, Co shares edges with 6 Co. That count leaves out Au.", "No lower state came from starting with parallel or opposed spins.", "Any gap is under 0.05 eV, as the valence and conduction bands touch or nearly do. They are at most 0.01 eV apart.", "With spin–orbit coupling it has no gap, as the valence and conduction bands overlap by at least 0.17 eV.", "Its bands, in r²SCAN, touch or overlap only slightly, and that functional can close a real gap."]}, "run_times": {"relaxation_and_ground_state": ["The learned potential PET-OMat, first guess at the structure, which DFT may not use (8 atoms): 4 s on 4 vCPUs (AMD EPYC).", "Our DFT code, r²SCAN single point, 13 runs (8 atoms): from 14 s (200 k-points, light settings) to 51 s (168 k-points, spin-polarised, light settings) on 4 vCPUs (Intel Xeon), summing to 6.0 min.", "Our DFT code, r²SCAN single point, 7 runs (16 atoms, spin-polarised, light settings): from 19 s (120 k-points) to 31 s (100 k-points) on 16 vCPUs (Intel Xeon), summing to 2.7 min.", "Our DFT code, r²SCAN relaxation, 3 runs (8 atoms): from 9 s (120 k-points, 6 steps) to 23 s (540 k-points, 4 steps) on 16 vCPUs (Intel Xeon), summing to 42 s.", "Our DFT code, r²SCAN single point with band energies, 2 runs (8 atoms, 280 k-points): 11 s (bands at 376 k-points) and 32 s (bands at 1,307 k-points) on 16 vCPUs (Intel Xeon).", "Our DFT code, r²SCAN single point with band energies, 2 runs (8 atoms, 280 k-points): 18 s (bands at 45 k-points) and 21 s (bands at 30 k-points) on 4 vCPUs (Intel Xeon).", "Our DFT code, r²SCAN single point with density of states (8 atoms, 120 k-points, 960-point k-mesh for the density of states): 10 s on 16 vCPUs (Intel Xeon).", "Our DFT code, r²SCAN+SOC single point with density of states (8 atoms, 120 k-points, 960-point k-mesh for the density of states): 39 s on 16 vCPUs (Intel Xeon).", "Our DFT code, r²SCAN+SOC single point with band energies (8 atoms, 120 k-points, bands at 15 k-points): 13 s on 16 vCPUs (Intel Xeon).", "Together these used 1.8 vCPU-hours."]}}